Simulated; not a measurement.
{"formula": "Sc2Si2O7", "space_group": "C2/m", "property": "point defect", "of": {"defect": "Mg on Sc's site"}, "method": {"name": "DD-RSH-CAM supercell at one k-point, with the atoms held where r²SCAN left them after a search in PBEsol, and corrected for its size", "program": "VASP 6.6.1, with our DFT code for the band gap and the permittivities, and pydefect 0.10.1 for the correction", "known_error": "Four deep acceptors' levels were 0.4 to 1.2 eV deeper than measured."}, "notes": ["Charges from +1 to −1 were calculated, in a supercell of 88 atoms whose images lie 10.2 Å apart. There, at one mean-value k-point, away from Γ, VASP relaxed nine defect structures with PBEsol, and then, with r²SCAN, the best at each charge that the defect held. A relaxation stops, often at its first step in the second functional, once it is predicted to gain under 4 meV more in the first or 8 meV in the second, and that gain is counted. One that runs out of steps may have up to 50 meV left. The size correction (after Kumagai and Oba) uses a static permittivity of 8.6 to 11.3 by axis.", "VASP then ran DD-RSH-CAM on four of the defect's structures and on the perfect cell, with the atoms held. Those are the states that were stable in r²SCAN or might become so, and the hybrid hasn't tested any other charge. The valence-band top is the perfect cell's highest level, moved by r²SCAN's step from its k-point to the true top, and the gap of 8.7 eV is DD-RSH-CAM's by our DFT code. DD-RSH-CAM's share of exact exchange falls from 100% at short range to 30% at long range, which is the inverse of the crystal's electronic permittivity, and is half way between at 0.3 Å.", "This Mg has no valence electron left to give once the defect's charge is −1, so at +1 the further holes are on the host's atoms, some of which may have formed a new bond. Only the nearest neighbours are listed, so longer bonds may be left out.", "The remaining notes are on the crystal's structure and ground state.", "The gap in r²SCAN is typically 20 to 30% too narrow, by our tests."], "caution": "Some of these results are doubtful; see the notes after them.", "structure": {"cell": {"a": 6.514, "b": 8.5, "c": 4.688, "beta": 102.81}, "sites": [["Sc", "4g", 0, 0.3097, 0], ["Si", "4i", 0.2239, 0, 0.408], ["O", "2c", 0, 0, 0.5], ["O", "4i", 0.3939, 0, 0.7204], ["O", "8j", 0.2359, 0.1575, 0.2131]], "relaxed_in": "r²SCAN", "starting_structure": "a measured one from the Crystallography Open Database"}, "values": {"host_band_gap_eV": 8.71, "stable_charges": [1, 0, -1], "further_charges_may_be_stable": true, "transition_levels": [{"charges": "+1/0", "above_valence_band_eV": 0.41, "below_conduction_band_eV": 8.3}, {"charges": "0/-1", "above_valence_band_eV": 2.3, "below_conduction_band_eV": 6.41}]}, "ground_state": {"method": "r²SCAN", "program": "our DFT code", "energy_above_hull_meV_per_atom": 0, "magnetic_order": "none"}, "notes_on_the_results": {"notes": ["As the Fermi level rises through the gap, the defect's charge goes from +1 to 0, then −1. (+1/0) lies 0.41 eV above the valence-band top and 8.30 eV below the conduction-band bottom. (0/−1) lies 2.30 eV above the valence-band top and 6.41 eV below the conduction-band bottom.", "Counting from the valence-band top, the study from r²SCAN's energies, in HSE06's gap of 6.4 eV, has (0/−1) at 1.54 eV. That puts (0/−1) 4.84 eV below HSE06's conduction-band bottom. That study's energy at a charge of 0 isn't plain r²SCAN's, whose self-interaction tends to spread a carrier. The trapped hole's energy is taken from its orbital, as calculated in the same structure without that carrier.", "At a charge of −1, it has 6 O at 2.07 to 2.26 Å, where Sc had 6 O at 2.09 to 2.19 Å. At a charge of 0, with one unpaired electron and 78% of the atoms' spin on one O, it has 6 O at 2.03 to 2.24 Å, where Sc had 6 O at 2.09 to 2.19 Å. At a charge of +1, it has 5 O at 1.96 to 2.13 Å, where Sc had 6 O at 2.09 to 2.19 Å (of which 1 O is now 2.60 Å away), and lies 0.4 Å off the site, and 2 O atoms have moved 1.1 to 1.4 Å off their sites.", "At a charge of +1, DD-RSH-CAM leaves a force of 2.1 eV/Å, net of any in the perfect cell, on an atom, so that state might gain up to some tenths of an eV by relaxing. With self-interaction taken out, the study in r²SCAN traps a hole 1.54 eV from the valence-band top, at a charge of 0. Methods can differ by half an eV or more on such a carrier, even on one structure.", "No starting structure put a second hole into the first one's distortion, so a state with two may lie lower than any here, which would deepen its level or add one.", "In the study in r²SCAN, the last hole at a charge of +1 is bound hardly more deeply, if at all, than one that traps itself in the perfect crystal, which gains 0.85 eV with its self-interaction avoided. So it may belong or pass to the host, and that charge may not be stable. In our tests on nine oxides of Zn, Cd or main-group metals, DD-RSH-CAM's gap was always wider than the measured one, by 0.7 eV on average. So this gap may be too wide, and levels may lie nearer one edge or both than is given."]}, "run_times": {"this_property": ["Our DFT code, r²SCAN DFPT permittivity and Born charges with their ground state (11 atoms, 80 k-points, further k-points of its own for the field's response): 6 s on 16 vCPUs (AMD EPYC).", "Our DFT code, RPA@r²SCAN dielectric matrix at one q-point with its ground state (11 atoms, 5 k-points, 1,136 empty bands, 150 eV screening cutoff): 10 s on 16 vCPUs (AMD EPYC).", "Our DFT code, DD-RSH-CAM single point (11 atoms, 48 k-points): 16 s on 16 vCPUs (AMD EPYC).", "Our DFT code, DD-RSH-CAM's screened stand-in single point with band energies (11 atoms, 48 k-points, bands at 2 k-points): 38 s on 16 vCPUs (AMD EPYC).", "Our DFT code, r²SCAN single point (11 atoms, 80 k-points): 6 s on 4 vCPUs (AMD EPYC).", "Our DFT code, HSE06 single point with band energies (11 atoms, 48 k-points, bands at 2 k-points): 16 s on 16 vCPUs (AMD EPYC).", "Our DFT code, r²SCAN single point with band energies (11 atoms, 144 k-points, bands at 4 k-points): 8 s on 4 vCPUs (AMD EPYC).", "Our DFT code, r²SCAN DFPT Γ-point phonons, permittivity and Born charges with their ground state (11 atoms, 80 k-points, further k-points of its own for the field's response): 67 s on 16 vCPUs (Intel Xeon).", "pydefect, finite-size charge corrections, 18 runs: 2 to 3 s each on 4 vCPUs (AMD EPYC), summing to 47 s.", "Its runs, timed or not, include those on the perfect crystal, and the semilocal search for the defect's structures."]}}